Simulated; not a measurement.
{"formula": "Sc5NbRu6", "space_group": "Immm", "property": "plasma frequency and Fermi velocity", "method": {"name": "r²SCAN", "program": "The DFT code and BoltzTraP2 26.3.1", "known_error": "In our tests on 28 metals, its plasma frequencies missed the measured ones by 13% in the median and were mostly too high, most of all in the magnets Fe and FeSn, at 1.7 and 2.6 times the measured."}, "notes": ["BoltzTraP2 interpolated the bands from 9786 irreducible k-points. The sums over the Fermi surface are at 300 K, without spin–orbit coupling. The plasma frequency is Drude's, unscreened. All electrons are taken to have one mean free path λ, which isn't calculated. Correlations that make electrons heavier are left out."], "values": {"plasma_frequency_eV": 5.76, "rms_fermi_velocity_1e5_m_per_s": 6.03, "resistivity_times_mean_free_path_1e-16_ohm_m2": 9.69, "lowest_plasma_frequency_eV": 5.4, "highest_plasma_frequency_eV": 6.27, "resistivity_times_mean_free_path_along_best_axis_1e-16_ohm_m2": 8.58, "resistivity_times_mean_free_path_along_worst_axis_1e-16_ohm_m2": 10.7}, "structure": {"cell": {"a": 4.507, "b": 6.381, "c": 13.482}, "sites": [["Sc", "2a", 0, 0, 0], ["Sc", "4i", 0, 0, 0.3313], ["Sc", "4j", 0.5, 0, 0.166], ["Nb", "2d", 0.5, 0, 0.5], ["Ru", "4h", 0, 0.2398, 0.5], ["Ru", "8l", 0, 0.2555, 0.1623]], "relaxed_in": "r²SCAN", "starting_structure": "a calculated one from the Alexandria database"}, "ground_state": {"method": "r²SCAN", "program": "dft", "energy_above_hull_meV_per_atom": 0, "magnetic_order": "none"}, "notes_on_the_results": {"notes": ["The plasma frequency is 6.27 eV along b, 5.58 along c and 5.40 along a, with a root mean square of 5.76. On their own k-mesh, these sums have 0.56 states per eV and atom at the Fermi level.", "The resistivity times λ is 8.58 × 10⁻¹⁶ Ω m² along b, 10.0 along c and 10.7 along a, with a harmonic mean of 9.69."]}, "run_times": {"this_property": ["r²SCAN single point with band energies, 22 runs (12 atoms, 240 k-points): from 9 s (bands at 77 k-points) to 54 s (bands at 1,087 k-points) on 16 vCPUs, summing to 11 min.", "BoltzTraP2, band interpolation and Boltzmann transport, 4 runs (12 atoms, 9 bands): from 7 s (77 irreducible k-points) to 12 s (1,178 irreducible k-points) on 4 vCPUs, summing to 35 s.", "BoltzTraP2, band interpolation and Boltzmann transport, 2 runs (12 atoms, 9 bands): 54 s (3,306 irreducible k-points) and 7.8 min (9,786 irreducible k-points) on 32 vCPUs (AMD EPYC).", "Together these used 7.6 vCPU-hours."]}}